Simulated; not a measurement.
{"formula": "Cu2InF6", "space_group": "Pnnm", "property": "effective masses", "method": {"name": "r²SCAN without spin–orbit coupling or phonons, as the bare bands' conductivity masses, averaged over each edge's carriers at 300 K", "program": "The DFT code and BoltzTraP2 26.3.1", "known_error": "We have no test on magnets or on bands as narrow as its electrons' and holes', whose masses depend strongly on the functional, and whose real carriers often hop as small polarons."}, "notes": ["A carrier's mass is the harmonic mean over directions.", "The distance to the next band is the least at one k-point, among the states within 0.1 eV of the edge.", "A density-of-states mass is that of one band with both spins which would hold as many carriers.", "Spin–orbit coupling on its heavy atoms can change the masses markedly.", "Spin–orbit coupling splits a degenerate valence top, and can make the holes' density-of-states mass lighter.", "The moments are held in their order, which a real crystal may have lost at 300 K. Another order, even of nearly the same energy, can halve or double a heavy mass.", "Values are capped at 50 mₑ. A heavier mass is only rough, and the interpolation's noise can make it far too light.", "Coordinates of k are in the reciprocal axes of the conventional cell.", "The remaining notes are on the crystal's structure and ground state.", "r²SCAN can choose the wrong magnetic order, or give one to a crystal that really has none."], "caution": "Some of these results are doubtful; see the notes after them.", "values": {"electron_mass_mₑ": 7.0, "electron_masses_by_direction_mₑ": {"along c": 2.5, "along a": 50, "along b": "over 50"}, "electron_density_of_states_mass_mₑ": 12, "effective_density_of_conduction_states_at_300_K_per_cm3": 1e+21, "conduction_bottom_at": "zone-boundary point k = (0.5, 0, 0.5)", "distance_to_the_next_conduction_band_of_its_spin_eV": 0.0, "distance_to_the_conduction_bottom_of_the_other_spin_eV": 0.57, "hole_mass_mₑ": 12, "hole_masses_by_direction_mₑ": {"along c": 5.6, "along a": 16, "along b": 47}, "hole_density_of_states_mass_mₑ": 10, "effective_density_of_valence_states_at_300_K_per_cm3": 8.4e+20, "valence_top_at": "zone-boundary point k = (0, 0.5, 0.5)", "distance_to_the_next_valence_band_of_its_spin_eV": 0.0, "distance_to_the_valence_top_of_the_other_spin_eV": 1.17}, "structure": {"cell": {"a": 4.778, "b": 5.805, "c": 8.884}, "sites": [["Cu", "4e", 0, 0, 0.1822], ["In", "2c", 0, 0.5, 0], ["F", "4g", 0.1777, 0.1662, 0], ["F", "8h", 0.2485, 0.1422, 0.3334]], "relaxed_in": "r²SCAN", "starting_structure": "a calculated one from the Alexandria database"}, "ground_state": {"method": "r²SCAN", "program": "dft", "energy_above_hull_meV_per_atom": 88, "magnetic_order": "ferromagnetic"}, "notes_on_the_results": {"notes": ["Electrons, whose edge lies at the zone-boundary point k = (0.5, 0, 0.5): 2.50 mₑ along c, 49.8 along a and 150 along b, with a harmonic mean of 7.02. Their density-of-states mass, that of one band with both spins which would hold as many carriers as all their valleys do, is 11.8 mₑ. Two bands of one spin meet at the edge. The other spin's edge lies about 0.57 eV higher.", "Two bands of one spin meet at the valence top.", "The gap of these bands, 0.10 eV, is well under HSE06's, 0.51, but HSE06 can overstate the gaps of such compounds, so either may be the nearer.", "The remaining notes are on the crystal's structure and ground state.", "Without a U, the gap in r²SCAN of a compound with moments on an open d shell can be several times too narrow."]}, "run_times": {"this_property": ["r²SCAN single point with band energies, 6 runs (18 atoms, 192 k-points, spin-polarised): from 17 s (bands at 1 k-point) to 49 s (bands at 320 k-points) on 16 vCPUs (AMD EPYC), summing to 3.2 min.", "BoltzTraP2, band interpolation and Boltzmann transport (18 atoms, 4 bands, 527 irreducible k-points): 5 s on 4 vCPUs (AMD EPYC).", "Together these used 52 vCPU-minutes."]}}